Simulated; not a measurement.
{"formula": "TiNiPd3", "space_group": "C2/m", "property": "optical response and colour of a metal", "method": {"name": "r²SCAN", "program": "dft", "known_error": "In our tests on 21 metals, its reflectance near 633 nm missed the measured one by 4 percentage points in the median, but by 19 to 28 in copper, TiN and AuAl₂, and in an earlier test by 38 in VN."}, "notes": ["The spectrum is that of independent particles, without local fields or spin–orbit coupling. The free electrons' damping isn't calculated, but taken as 0.1 eV. The transitions between bands are smeared by 0.1 eV, and their lifetimes, which would smooth peaks and dips, are left out.", "A reflectance is a flat surface's at normal incidence, and the colour is that of its mirror reflection in daylight. They and ε are means over polarisations. The film is free-standing and has that mean ε, and the sunlight is AM1.5G. The sphere is far smaller than the wavelength, and a value for a range is a mean over photon energy.", "The lowest plasmon is taken as the first energy at which ε₁ rises through zero with an ε₂ under 2, or under 5 if that zero is sharp. The strongest peak of energy loss can lie far higher. Over 8 eV ε₁ often grazes zero, so the plasmon can be many eV wide, and another zero could have counted. Its energy hasn't been tested against measurement."], "values": {"unscreened_plasma_energy_of_free_electrons_eV": 3.43, "least_unscreened_plasma_energy_over_polarisations_eV": 3.01, "polarisation_of_plasmon_and_onset": "in the direction in which the crystal conducts best", "lowest_plasmon_eV": 8.84, "interband_onset_eV": null, "reflectance_percent": {"450 nm": 65, "550 nm": 62, "633 nm": 60, "650 nm": 60}, "permittivity_at_633_nm": {"ε1": 3.3, "ε2": 33}, "interband_ε2": {"0.5 eV": 82, "0.75 eV": 53, "1 eV": 40, "1.25 eV": 37, "1.5 eV": 36, "2 eV": 33, "3 eV": 20, "5 eV": 6.5}, "colour_CIELAB": {"L*": 83, "a*": -1, "b*": -2, "C*": 3}, "sunlight_absorbed_by_an_opaque_piece_percent": 37, "daylight_through_a_10_nm_film_percent": 12, "width_of_hyperbolic_range_eV": 0.0, "absorption_of_a_small_sphere_in_water_um2_per_um3": {"400 to 700 nm": 9.2, "700 to 1350 nm": 3.5}, "mean_interband_ε2_from_800_to_2500_nm": 46}, "structure": {"cell": {"a": 14.033, "b": 3.716, "c": 5.512, "beta": 102.04}, "sites": [["Ti", "4i", 0.1123, 0, 0.0375], ["Ni", "4i", 0.2971, 0, 0.1446], ["Pd", "4i", 0.1047, 0, 0.561], ["Pd", "4i", 0.3012, 0, 0.6696], ["Pd", "4i", 0.4981, 0, 0.2414]], "relaxed_in": "r²SCAN", "starting_structure": "a calculated one from the Alexandria database"}, "ground_state": {"method": "r²SCAN", "program": "dft", "energy_above_hull_meV_per_atom": 97, "magnetic_order": "none"}, "notes_on_the_results": {"notes": ["The free electrons' plasma energy is 3.43 eV (3.9 at 7° from a, 3.3 along b and 3.0 nearly perpendicular to the ab plane). The plasmon is given for light polarised in the direction in which the crystal conducts best. That polarisation's ε₁ first rises through zero at 1.64 eV, but with an ε₂ of 32 that is too damped to count as a plasmon. The lowest zero that is sharp, or has little loss, is the plasmon at 8.84 eV.", "For light polarised in the direction in which the crystal conducts best, the ε₂ of the transitions between bands is already over 1 at 0.3 eV, the lowest energy that is looked at, so no onset is given. A clear window, in which it stays under 1 just above the plasmon, is looked for only where the plasmon lies under 5 eV.", "At 633 nm, by axis, ε is −0.50 + 33i nearly perpendicular to the bc plane, 2.3 + 33i at 3° from c and 8.0 + 34i along b. Depending on the polarisation, the reflectance runs from 59 to 62%, a contrast of 3 points.", "The absorption of a small sphere of it in water has no strong, clear peak between 0.5 and 5 eV, but rises to 78 μm² per μm³ by 5 eV. The sphere's plasmon needs ε₁ near −3.5 and a small ε₂.", "From 0.65 eV to 1.64 eV, ε₁ is negative for one polarisation and positive for another, and that is the widest of several such stretches. But to count as hyperbolic it has to be larger in size than ε₂ in both, and no such range is 0.05 eV wide. Within that stretch it comes nearest at 0.81 eV, where ε is −16 + 62i nearly perpendicular to the bc plane and 9.1 + 36i at 5° from c."]}, "run_times": {"this_property": ["r²SCAN single point with independent-particle optics (10 atoms, 450 k-points, 180 bands, k·p interpolation between the k-points): 1.9 min on 16 vCPUs (Intel Xeon)."]}}